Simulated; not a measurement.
{"material": "ZrRuSi on ZnS(110)", "family": "metallic compounds on III–V and II–VI semiconductors", "design": {"semiconductor": "ZnS", "face": "(110)", "contact": "ZrRuSi"}, "name": "ZrRuSi on ZnS(110)", "semiconductor": "ZnS", "semiconductor_face": "(110)", "contact": "ZrRuSi", "contact_structure": "relaxed from COD 1527597", "contact_space_group": "P-62m", "spin": "none, so any magnetic order is left out", "terminating_element": null, "segregated_element": null, "method": "Periodic cells of alternating semiconductor and contact, each with two interfaces and its own orientation of the contact, which takes the strain. The learned potential PET-MAD chose each cell's endings and arrangement. Our DFT code then relaxed all but the semiconductor's middle in r²SCAN (PAW, 480 eV). A barrier joins r²SCAN's Fermi level to the bulk's HSE06 band edges through the electrostatic potential in that middle, with spin–orbit coupling in the valence edge. It and the interface energy are means of the cell's two interfaces. The interface energy is against the bulk semiconductor and the strained contact, whose strain energy is the learned potential's, at the chemical potentials given, which are in the middle of any range that is left free, and against the pure element for any added atoms. That with no reservoir has each cell at the potentials that favour it least, of those that the two crystals allow. A relaxation has settled once its forces are under 0.12 eV/Å and the next step promises under 0.03 eV, or once they are under 0.35 eV/Å and two steps have gained under 0.03 eV.", "check_against_measurements": {"summary": "This method failed its comparison with measurements on such contacts. Against 47 published barriers of cleanly laid contacts on III–V crystals, nearly all pure metals and two on an antimony-covered face, it was 0.30 eV off (root mean square), and 0.19 eV too low on average. The difference between two contacts on one crystal was 0.22 eV off, which is worse than the 0.17 eV of predicting none, though the difference between two semiconductors under one metal did beat that. These compounds, the ordered alloys and interface energies are unchecked. So these values are this method's, and aren't known to be a real contact's.", "properties": {}}, "notes": ["with one cell, the barrier is that of the arrangement found, and another search could give a different one", "every interface is clean and at 0 K; the search lets the outer 3 to 4 Å of each crystal mix, which for a reactive metal can take up most or all of the contact, as that may be only 11 Å thick", "the search is short and can miss the lowest arrangement, and the barriers have no image lowering or band bending", "the k-mesh is shifted to leave out the zone's centre, so states at a band's very edge aren't sampled; a negative barrier means that the Fermi level lies in the band, and its size is rough", "VASP supplied the band edges' small steps from the k-mesh to the true extrema, and the spin–orbit shift", "the comparison with measurements above has no II–VI crystal; in a separate one, electron barriers on ZnS, ZnTe and CdTe were nearly 0.4 eV too low"], "caution": "Some of these results are doubtful; see the notes after them.", "electron_barrier_eV": 1.26, "hole_barrier_eV": 2.1, "hse06_band_gap_eV": 3.36, "interface_energy_J_per_m2": 0.7, "interface_energy_with_no_reservoir_J_per_m2": 1.95, "values_are": "means over the cells", "cells_without_a_result": 0, "barrier_standard_error_eV": 0.14, "barrier_standard_error_is": "from the 0.14 eV by which such a contact's cells usually scatter", "chemical_potentials_against_the_elements_eV": {"Zn": -0.98, "S": -0.98, "Zr": -0.99, "Ru": -0.99, "Si": -0.99}, "cells": [{"contact_face": "(11-20)", "contact_strains_percent": [3.1, -6.9], "area_angstrom2": 82.1, "formula": "Ru20S53Si18Zn48Zr23", "electron_barrier_eV": 1.26, "hole_barrier_eV": 2.1, "interface_energy_J_per_m2": 0.7, "k_mesh": [4, 4, 1], "largest_force_eV_per_angstrom": 0.08, "relaxation_settled": true, "thickest_mixed_layer_angstrom": 0.0, "contact_atoms": 61, "contact_atoms_over_3.6_angstrom_from_the_semiconductors": 41, "structure_from_the_learned_potential": {"lattice_angstrom": [[7.62, 0.0, 0.0], [0.0, 10.776, 0.0], [-2.908, 2.774, 36.359]], "species": ["Ru", "Ru", "Ru", "Ru", "Si", "Si", "Si", "Si", "Si", "Si", "Zr", "Zr", "Zr", "Zr", "Zr", "Ru", "Ru", "Zr", "S", "S", "S", "Zn", "S", "Zn", "Zn", "S", "S", "S", "Zn", "Zn", "S", "S", "Zn", "Zn", "Zn", "Zn", "Zn", "Zn", "S", "S", "S", "S", "S", "S", "S", "S", "Zn", "Zn", "Zn", "Zn", "S", "S", "S", "S", "Zn", "Zn", "Zn", "Zn", "S", "S", "S", "S", "Zn", "Zn", "Zn", "Zn", "S", "S", "S", "S", "Zn", "Zn", "Zn", "Zn", "S", "S", "S", "S", "Zn", "Zn", "Zn", "Zn", "S", "S", "S", "S", "Zn", "Zn", "Zn", "Zn", "S", "S", "S", "S", "Zn", "Zn", "Zn", "Zn", "S", "S", "S", "S", "Zn", "Zn", "Zn", "Zn", "Zn", "Zn", "S", "Zn", "Zn", "S", "S", "S", "Zn", "S", "S", "S", "S", "Zr", "Zr", "Zr", "Zr", "Zr", "Ru", "Ru", "Ru", "Ru", "Ru", "Ru", "Si", "Si", "Si", "Si", "Si", "Si", "Zr", "Zr", "Zr", "Zr", "Zr", "Zr", "Ru", "Ru", "Ru", "Ru", "Ru", "Ru", "Si", "Si", "Si", "Si", "Si", "Si", "Zr", "Zr", "Zr", "Zr", "Zr", "Zr", "Ru", "Ru"], "cartesian_positions_angstrom": [[6.922, 6.997, -15.739], [2.704, 6.968, -15.724], [6.571, 9.691, -15.756], [3.113, 9.685, -15.638], [6.709, 1.159, -15.03], [4.858, 8.048, -15.038], [6.703, 4.727, -14.91], [2.804, 4.672, -14.89], [1.039, 8.62, -14.931], [2.909, 1.22, -14.769], [0.881, 2.97, -14.049], [4.8, 2.985, -14.066], [0.996, 6.214, -13.528], [4.884, 10.461, -13.54], [4.685, 5.979, -13.38], [6.652, 8.364, -13.35], [3.174, 8.149, -13.251], [1.054, 10.586, -13.166], [6.63, 1.53, -12.774], [0.707, 4.386, -11.731], [3.168, 10.01, -11.669], [2.45, 2.777, -11.529], [4.42, 4.108, -11.593], [5.165, 7.893, -11.37], [1.771, 7.867, -11.211], [7.464, 9.268, -11.256], [5.656, 1.414, -9.616], [1.872, 1.48, -9.618], [0.048, 5.321, -9.608], [3.915, 5.304, -9.524], [5.748, 6.717, -9.477], [1.975, 6.626, -9.342], [7.504, 0.136, -9.471], [3.779, 0.162, -9.418], [5.698, 2.608, -7.665], [1.874, 2.723, -7.633], [5.752, 8.117, -7.593], [1.92, 8.093, -7.534], [7.57, 4.028, -7.674], [3.814, 9.435, -7.656], [0.039, 9.462, -7.632], [3.815, 4.0, -7.624], [5.715, 6.739, -5.72], [5.718, 1.342, -5.707], [1.898, 6.712, -5.682], [1.908, 1.357, -5.738], [0.004, 0.009, -5.701], [-0.013, 5.367, -5.739], [3.816, 0.004, -5.715], [3.814, 5.377, -5.724], [0.0, 9.429, -3.81], [0.0, 4.041, -3.81], [3.81, 9.429, -3.81], [3.81, 4.041, -3.81], [1.905, 2.694, -3.81], [1.905, 8.082, -3.81], [5.715, 2.694, -3.81], [5.715, 8.082, -3.81], [1.905, 1.347, -1.905], [1.905, 6.735, -1.905], [5.715, 1.347, -1.905], [5.715, 6.735, -1.905], [3.81, 5.388, -1.905], [3.81, 0.0, -1.905], [7.62, 5.388, -1.905], [7.62, 0.0, -1.905], [3.81, 4.041, 0.0], [3.81, 9.429, 0.0], [0.0, 4.041, 0.0], [0.0, 9.429, 0.0], [5.715, 8.082, 0.0], [5.715, 2.694, 0.0], [1.905, 8.082, 0.0], [1.905, 2.694, 0.0], [5.715, 6.735, 1.905], [5.715, 1.347, 1.905], [1.905, 6.735, 1.905], [1.905, 1.347, 1.905], [0.0, 0.0, 1.905], [0.0, 5.388, 1.905], [3.81, 0.0, 1.905], [3.81, 5.388, 1.905], [0.0, 9.429, 3.81], [0.0, 4.041, 3.81], [3.81, 9.429, 3.81], [3.81, 4.041, 3.81], [1.905, 2.694, 3.81], [1.905, 8.082, 3.81], [5.715, 2.694, 3.81], [5.715, 8.082, 3.81], [1.89, 1.35, 5.753], [1.902, 6.737, 5.699], [5.735, 1.341, 5.734], [5.715, 6.765, 5.773], [3.82, 5.408, 5.669], [3.812, 0.026, 5.7], [-0.012, 5.382, 5.709], [0.004, -0.011, 5.712], [3.813, 3.883, 7.455], [0.001, 4.045, 7.632], [7.612, 9.459, 7.664], [3.827, 9.506, 7.655], [1.93, 8.182, 7.526], [5.769, 2.648, 7.665], [5.701, 8.109, 7.713], [1.857, 2.603, 7.749], [3.837, 5.288, 9.167], [0.019, 5.515, 9.444], [1.961, 6.778, 9.331], [3.72, 10.894, 9.52], [0.083, 10.826, 9.543], [5.656, 6.776, 9.643], [5.724, 1.361, 9.713], [1.882, 1.443, 9.775], [3.528, 7.05, 10.995], [3.674, 4.242, 11.238], [0.103, 4.273, 11.321], [7.506, 9.322, 11.51], [3.863, 9.416, 11.518], [5.73, 0.423, 12.17], [5.8, 7.64, 12.643], [5.672, 3.74, 12.768], [1.92, 3.124, 12.795], [1.825, 8.178, 12.907], [3.504, 5.73, 13.104], [0.287, 5.751, 13.15], [4.017, 9.776, 13.907], [7.365, 9.777, 13.923], [4.032, 1.696, 13.964], [7.358, 1.704, 13.963], [1.888, 0.332, 14.198], [3.812, 7.531, 14.687], [0.014, 3.927, 14.747], [3.75, 3.928, 14.744], [7.584, 7.535, 14.771], [5.694, 0.401, 15.031], [5.684, 5.727, 15.28], [1.892, 5.759, 15.363], [5.679, 8.843, 16.177], [1.902, 8.91, 16.177], [5.693, 2.758, 16.309], [1.887, 2.447, 16.107], [0.157, 0.311, 16.369], [3.619, 0.316, 16.376], [-0.155, 7.028, 17.285], [3.916, 7.038, 17.26], [7.779, 4.366, 17.269], [3.587, 4.38, 17.259], [5.685, 5.433, 17.995], [1.88, 5.942, 18.114], [7.655, 2.112, 18.126], [3.746, 2.157, 18.133], [7.59, 9.292, 18.11], [3.791, 9.278, 18.124], [5.682, 0.333, 18.634], [1.897, 0.314, 18.68], [5.789, 3.334, 19.709], [1.838, 3.623, 19.544], [5.696, 7.843, 19.482], [1.855, 8.063, 19.689], [-0.12, 5.68, 19.768], [3.865, 5.71, 19.74]]}, "structure_relaxed_in_r2scan": {"lattice_angstrom": [[7.62, 0.0, 0.0], [0.0, 10.776, 0.0], [-2.903, 2.77, 36.41]], "species": ["Ru", "Ru", "Ru", "Ru", "Si", "Si", "Si", "Si", "Si", "Si", "Zr", "Zr", "Zr", "Zr", "Zr", "Ru", "Ru", "Zr", "S", "S", "S", "Zn", "S", "Zn", "Zn", "S", "S", "S", "Zn", "Zn", "S", "S", "Zn", "Zn", "Zn", "Zn", "Zn", "Zn", "S", "S", "S", "S", "S", "S", "S", "S", "Zn", "Zn", "Zn", "Zn", "S", "S", "S", "S", "Zn", "Zn", "Zn", "Zn", "S", "S", "S", "S", "Zn", "Zn", "Zn", "Zn", "S", "S", "S", "S", "Zn", "Zn", "Zn", "Zn", "S", "S", "S", "S", "Zn", "Zn", "Zn", "Zn", "S", "S", "S", "S", "Zn", "Zn", "Zn", "Zn", "S", "S", "S", "S", "Zn", "Zn", "Zn", "Zn", "S", "S", "S", "S", "Zn", "Zn", "Zn", "Zn", "Zn", "Zn", "S", "Zn", "Zn", "S", "S", "S", "Zn", "S", "S", "S", "S", "Zr", "Zr", "Zr", "Zr", "Zr", "Ru", "Ru", "Ru", "Ru", "Ru", "Ru", "Si", "Si", "Si", "Si", "Si", "Si", "Zr", "Zr", "Zr", "Zr", "Zr", "Zr", "Ru", "Ru", "Ru", "Ru", "Ru", "Ru", "Si", "Si", "Si", "Si", "Si", "Si", "Zr", "Zr", "Zr", "Zr", "Zr", "Zr", "Ru", "Ru"], "cartesian_positions_angstrom": [[6.896, 7.001, -15.798], [2.713, 6.961, -15.748], [6.54, 9.713, -15.773], [3.144, 9.698, -15.628], [6.695, 1.166, -15.072], [4.838, 8.02, -15.089], [6.698, 4.753, -14.952], [2.796, 4.671, -14.911], [1.017, 8.609, -15.156], [2.885, 1.236, -14.748], [0.853, 3.005, -14.077], [4.819, 2.994, -14.141], [1.008, 6.309, -13.527], [4.902, 10.445, -13.561], [4.662, 5.962, -13.395], [6.658, 8.336, -13.398], [3.178, 8.116, -13.257], [0.958, 10.448, -13.276], [6.654, 1.536, -12.803], [0.705, 4.404, -11.724], [3.2, 10.009, -11.678], [2.473, 3.063, -11.191], [4.473, 4.091, -11.558], [5.179, 7.89, -11.424], [1.89, 7.843, -11.167], [7.514, 9.211, -11.27], [5.654, 1.388, -9.604], [1.859, 1.466, -9.601], [0.028, 5.34, -9.617], [3.931, 5.317, -9.5], [5.74, 6.744, -9.486], [1.977, 6.61, -9.289], [7.482, 0.075, -9.528], [3.772, 0.141, -9.44], [5.702, 2.594, -7.671], [1.859, 2.718, -7.622], [5.745, 8.125, -7.596], [1.913, 8.098, -7.519], [7.562, 4.032, -7.673], [3.808, 9.439, -7.642], [0.034, 9.462, -7.628], [3.815, 3.985, -7.61], [5.711, 6.741, -5.72], [5.72, 1.34, -5.701], [1.897, 6.706, -5.671], [1.904, 1.355, -5.726], [0.002, 0.007, -5.706], [-0.019, 5.367, -5.744], [3.814, 0.009, -5.716], [3.814, 5.376, -5.728], [0.0, 9.429, -3.81], [0.0, 4.041, -3.81], [3.81, 9.429, -3.81], [3.81, 4.041, -3.81], [1.905, 2.694, -3.81], [1.905, 8.082, -3.81], [5.715, 2.694, -3.81], [5.715, 8.082, -3.81], [1.905, 1.347, -1.905], [1.905, 6.735, -1.905], [5.715, 1.347, -1.905], [5.715, 6.735, -1.905], [3.81, 5.388, -1.905], [3.81, 0.0, -1.905], [7.62, 5.388, -1.905], [7.62, 0.0, -1.905], [3.81, 4.041, 0.0], [3.81, 9.429, 0.0], [0.0, 4.041, 0.0], [0.0, 9.429, 0.0], [5.715, 8.082, 0.0], [5.715, 2.694, 0.0], [1.905, 8.082, 0.0], [1.905, 2.694, 0.0], [5.715, 6.735, 1.905], [5.715, 1.347, 1.905], [1.905, 6.735, 1.905], [1.905, 1.347, 1.905], [0.0, 0.0, 1.905], [0.0, 5.388, 1.905], [3.81, 0.0, 1.905], [3.81, 5.388, 1.905], [0.0, 9.429, 3.81], [0.0, 4.041, 3.81], [3.81, 9.429, 3.81], [3.81, 4.041, 3.81], [1.905, 2.694, 3.81], [1.905, 8.082, 3.81], [5.715, 2.694, 3.81], [5.715, 8.082, 3.81], [1.888, 1.352, 5.749], [1.902, 6.742, 5.691], [5.735, 1.338, 5.722], [5.715, 6.765, 5.759], [3.817, 5.413, 5.674], [3.807, 0.034, 5.704], [-0.01, 5.384, 5.719], [0.006, -0.007, 5.716], [3.811, 3.864, 7.434], [0.002, 4.037, 7.631], [7.612, 9.474, 7.663], [3.824, 9.522, 7.653], [1.93, 8.199, 7.518], [5.774, 2.642, 7.663], [5.698, 8.128, 7.693], [1.852, 2.593, 7.776], [3.838, 5.272, 9.144], [-0.002, 5.52, 9.448], [1.96, 6.76, 9.285], [3.736, 10.902, 9.539], [0.072, 10.809, 9.577], [5.635, 6.778, 9.587], [5.729, 1.378, 9.704], [1.881, 1.432, 9.802], [3.492, 7.075, 10.968], [3.649, 4.245, 11.213], [0.141, 4.231, 11.31], [7.498, 9.303, 11.524], [3.865, 9.448, 11.528], [5.738, 0.476, 12.2], [5.738, 7.709, 12.695], [5.656, 3.726, 12.73], [1.968, 2.968, 12.741], [1.857, 8.285, 12.954], [3.543, 5.757, 13.086], [0.212, 5.749, 13.1], [4.006, 9.791, 13.939], [7.386, 9.794, 13.956], [4.035, 1.682, 13.978], [7.346, 1.698, 13.96], [1.879, 0.346, 14.277], [3.807, 7.549, 14.718], [-0.0, 3.928, 14.702], [3.763, 3.924, 14.714], [7.574, 7.547, 14.759], [5.696, 0.414, 15.15], [5.68, 5.739, 15.247], [1.882, 5.756, 15.256], [5.681, 8.808, 16.173], [1.889, 8.867, 16.213], [5.685, 2.81, 16.299], [1.884, 2.489, 16.115], [0.188, 0.303, 16.388], [3.578, 0.302, 16.395], [-0.143, 7.028, 17.302], [3.914, 7.034, 17.285], [7.775, 4.38, 17.256], [3.585, 4.385, 17.253], [5.681, 5.41, 17.959], [1.885, 5.937, 18.059], [7.666, 2.123, 18.121], [3.719, 2.168, 18.139], [7.589, 9.294, 18.122], [3.78, 9.271, 18.136], [5.677, 0.342, 18.47], [1.894, 0.308, 18.673], [5.791, 3.297, 19.719], [1.808, 3.642, 19.549], [5.702, 7.866, 19.491], [1.835, 8.035, 19.677], [-0.181, 5.684, 19.776], [3.932, 5.712, 19.758]]}}], "notes_on_the_results": {"notes": ["in cell 1 the two interfaces together are rich in the semiconductor's anions, as the search could choose among a face's endings and add atoms; a real contact with fewer to draw on could have another barrier", "the search could add or remove atoms at the chemical potentials given, as if from a reservoir, and the interface energy includes what that gained; had the two crystals been their only source, with pure elements left over, the same cells would give 1.95 J/m², or less if those elements reacted in turn", "the calculated gap is 0.2 to 0.4 eV narrower than the measured one"]}, "run_times": ["structure search with the learned potential PET-MAD (162 atoms): 700 s on 16 vCPUs (AMD EPYC).", "r²SCAN relaxation in our DFT code (162 atoms): 319 s on 16 vCPUs (AMD EPYC).", "r²SCAN single point in our DFT code (162 atoms): 843 s on 16 vCPUs (AMD EPYC)."]}